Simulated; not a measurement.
{"formula": "TiTa3Ge2C2", "space_group": "P3m1", "property": "orbital make-up of the electronic states", "method": {"name": "r²SCAN, with Löwdin's projections of the states", "program": "our DFT code", "known_error": "In our tests on 61 crystals, our DFT code and VASP agreed within 0.05 eV on a centre and 1 point on a share nine times in ten, but another choice of orbitals often changes a share by 10 to 60% of itself, and typically moves a centre by 0.1 eV, or by 0.3 for an early metal's d and 0.7 for a metal's p."}, "notes": ["Our DFT code projects the states on free atoms' orbitals, made orthogonal by Löwdin's method, and our own script averages over energy, so counts and shares are approximate.", "A shell's centre is the mean energy of the middle 80% of its filled states, over all its element's atoms, and its marks are the means around their 10% and 90% points. Its count includes its share of the bonds, so a formally empty shell has one too.", "Energies are from the Fermi level, and states are counted down to −17 eV. A shell may have gaps between its marks, so its centre is a mean and needn't be a level. Weight in a distant band can pull a mark far out, and the centre too.", "Densities of states are of both spins, and are converged to about 5%, except beside narrow peaks and in dips. Those at the Fermi level are averaged over about 0.1 eV, so beside a steep edge they take in its tail.", "The rest of the states lies in shells that aren't named, such as most elements' outer s, or in no orbital, as between the atoms. Most metals' empty p shells aren't projected on, so their neighbours' counts and shares take in part of that weight.", "These states are calculated without spin–orbit coupling, which would split Ta 5d."], "values": {"filled_shells": {"Ti 3d": {"electrons_per_atom": 2.9, "centre_eV": -2.72, "lower_mark_eV": -7.1, "upper_mark_eV": -0.4}, "Ta 5d": {"electrons_per_atom": 4.0, "centre_eV": -3.75, "lower_mark_eV": null, "upper_mark_eV": -0.7}, "Ge 4s": {"electrons_per_atom": 1.4, "centre_eV": -9.16, "lower_mark_eV": -11.1, "upper_mark_eV": -5.0}, "Ge 4p": {"electrons_per_atom": 2.9, "centre_eV": -3.52, "lower_mark_eV": -7.4, "upper_mark_eV": -1.1}, "C 2p": {"electrons_per_atom": 3.3, "centre_eV": -4.82, "lower_mark_eV": -6.6, "upper_mark_eV": -3.1}}, "states_at_the_fermi_level_per_eV_per_atom": 0.45, "mean_states_per_eV_per_atom_in_ranges_from_the_fermi_level": {"−1.5 to 0 eV": 0.37, "−0.3 to 0 eV": 0.41, "0 to 0.3 eV": 0.37, "0 to 1.5 eV": 0.44}, "shares_at_the_fermi_level_percent": {"Ta 5d": 48, "Ti 3d": 26, "Ge 4p": 17, "C 2p": 4, "Ge 4s": 1, "the rest": 2}, "states_at_the_fermi_level_per_eV_per_atom_of_its_element": {"Ti 3d": 0.94, "Ta 5d": 0.57, "Ge 4s": 0.026, "Ge 4p": 0.3, "C 2p": 0.078}}, "structure": {"cell": {"a": 3.197, "c": 12.595}, "sites": [["Ti", "1a", 0, 0, 0], ["Ta", "1a", 0, 0, 0.3164], ["Ta", "1b", "1/3", "2/3", 0.503], ["Ta", "1b", "1/3", "2/3", 0.8166], ["Ge", "1a", 0, 0, 0.6596], ["Ge", "1b", "1/3", "2/3", 0.1561], ["C", "1c", "2/3", "1/3", 0.4093], ["C", "1c", "2/3", "1/3", 0.9114]], "relaxed_in": "r²SCAN", "starting_structure": "a calculated one from the Open Quantum Materials Database"}, "ground_state": {"method": "r²SCAN", "program": "our DFT code", "energy_above_hull_meV_per_atom": 10, "magnetic_order": "none"}, "notes_on_the_results": {"notes": ["Part of Ta 5d lies far down, among the s bands, which pull its lower mark down to −9.1 eV, so that isn't given as a value.", "Within 1.5 eV of the Fermi level the density of states, per eV and atom and averaged over about 0.1 eV, is highest (0.55) at +1.05 eV. Within 1.5 eV of the Fermi level it is lowest (0.25) at the lower end of that range."]}, "run_times": {"this_property": ["Our DFT code, r²SCAN single point with density of states (8 atoms, 507 k-points, 3,456-point k-mesh for the density of states): 21 s on 16 vCPUs (AMD EPYC)."]}}